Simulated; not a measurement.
{"formula": "Li3Mn4O8", "space_group": "C2/m", "property": "relaxed structure and formation energy", "method": {"name": "r²SCAN+U (U = 1.7 eV on Mn)", "program": "dft", "known_error": "On oxides and halides with a U in our tests, it missed measured formation enthalpies by 0.03 eV per atom and volumes by 1% on average. Its competing phases and elements may have used any of our builds. Put on one zero, their energies agreed within 0.13 meV per atom in nine of ten, but about one magnetic run in fifty ended in another state."}, "notes": ["A learned potential took the relaxation's first steps, and DFT finished it. No distortion of lower symmetry was looked for, except any that an order of spins or orbitals brings, so the crystal may be unstable against one.", "The hull is built from a list of measured and predicted phases of these elements, in the same method. Most of those were relaxed by a learned potential and then loosely by DFT, which in a few left the potential's cell as it was.", "The energies of the metals with a U, and of O₂, F₂ and Cl₂, each have a shift that is fitted to measured formation enthalpies.", "A label such as Li1 counts that element's sites, in the structure's order.", "The formation energy is relative to bcc Li, Mn's fitted energy and O₂'s fitted energy.", "The relaxed crystal is itself among the listed phases, one from the Materials Project.", "In our tests on oxides, the gap in r²SCAN with a U missed measured ones by 0.5 eV on average, and was about as often too wide as too narrow.", "r²SCAN+U can choose the wrong magnetic order, or give one to a crystal that really has none."], "caution": "Some of these results are doubtful; see the notes after them.", "values": {"formation_energy_eV_per_atom": -2.101, "energy_above_hull_meV_per_atom": 36, "band_gap_eV": 1.4, "gap_is_direct": false, "least_direct_gap_eV": 1.54, "density_g_per_cm3": 4.23, "volume_Å3_per_atom": 9.64, "magnetic_order": "ferrimagnetic", "kind_of_order_is_decided_in_this_method": true, "net_moment_μB_per_formula_unit": 1.0, "dimensions_of_bonding": 3, "is_polar": false, "nearest_neighbours_Å": {"Mn–O": 1.89, "Li–O": 2.13}, "neighbours": {"Li1 and Li2": "6 O at 2.13 to 2.16 Å [LiO₆ octahedron, angles 80 to 100°]", "Mn1": "6 O (4 at 1.89 and 2 at 1.94 Å) [MnO₆ octahedron, angles 86 to 94°]", "Mn2 and Mn3": "6 O (4 at 1.91 to 1.97 and 2 at 2.26 to 2.27 Å) [MnO₆ octahedron, uneven bonds, angles 78 to 102°]", "O1": "3 Mn (1 at 1.94 and 2 at 1.97 Å) and 2 Li at 2.13 Å", "O2": "3 Mn (2 at 1.91 and 1 at 2.26 Å) and 3 Li (1 at 2.14 and 2 at 2.16 Å)", "O3": "3 Mn (1 at 1.89, 1 at 1.93 and 1 at 2.27 Å) and 2 Li at 2.13 and 2.14 Å"}, "shortest_distances_of_other_pairs_Å": {"Li–Li": 2.83, "Mn–Mn": 2.83, "Li–Mn": 2.92}, "lowest_mixture_of_other_formulas": [{"formula": "Li2MnO3", "space_group": "C2/m", "share_of_atoms": 0.533, "formation_energy_eV_per_atom": -2.198, "structure_is_from": "the Materials Project"}, {"formula": "Mn3O4", "space_group": "I4_1/amd", "share_of_atoms": 0.342, "formation_energy_eV_per_atom": -2.061}, {"formula": "Li5Mn7O16", "space_group": "Pnnm", "share_of_atoms": 0.124, "formation_energy_eV_per_atom": -2.078, "structure_is_from": "the Materials Project"}], "energy_above_that_mixture_meV_per_atom": 36}, "structure": {"cell": {"a": 10.43, "b": 5.653, "c": 5.833, "beta": 122.76}, "sites": [["Li", "2a", 0, 0, 0], ["Li", "4f", 0.25, 0.25, 0.5], ["Mn", "2c", 0, 0, 0.5], ["Mn", "2d", 0, 0.5, 0.5], ["Mn", "4e", 0.25, 0.25, 0], ["O", "4i", 0.2205, 0, 0.7414], ["O", "4i", 0.2438, 0, 0.2152], ["O", "8j", 0.0074, 0.2446, 0.2875]], "relaxed_in": "r²SCAN+U (U = 1.7 eV on Mn)", "before_relaxation": {"source": "a calculated one from the Materials Project", "space_group": "C2/m", "cell": {"a": 10.587, "b": 5.765, "c": 5.944, "beta": 122.99}, "sites": [["Li", "2a", 0, 0, 0], ["Li", "4f", 0.25, 0.25, 0.5], ["Mn", "2c", 0, 0, 0.5], ["Mn", "2d", 0, 0.5, 0.5], ["Mn", "4e", 0.25, 0.25, 0], ["O", "4i", 0.2206, 0, 0.7399], ["O", "4i", 0.2435, 0, 0.2131], ["O", "8j", 0.0065, 0.2451, 0.2868]]}}, "notes_on_the_results": {"notes": ["Through its 6 O, each Li shares edges with 4 Li and 6 Mn, and corners with 6 Mn. Through its 6 O, Mn1 shares edges with 6 Li and 6 Mn. Through their 6 O, Mn2 and Mn3 each share edges with 4 Li and 6 Mn, and corners with 6 Li.", "Another structure of this formula, one from the Materials Project in space group C2/m too, lies 4 meV per atom above the crystal, which counts as a tie, and has nearly the same volume.", "In its magnetic order, a distortion strains the crystal by up to 0.4%, which is averaged out in the structure that is given.", "Occupations of the d shells' natural orbitals, out of 1 for each spin, with U = 1.7 eV on Mn: Mn1, majority 1.00, 0.99 × 2, 0.50, 0.47 and minority 0.35, 0.32, 0.14, 0.13, 0.12; Mn2, majority 1.00, 0.99 × 2, 0.98, 0.47 and minority 0.26, 0.15, 0.08 × 2, 0.07; Mn3, majority 1.00 × 2, 0.99, 0.98, 0.46 and minority 0.25, 0.15, 0.10, 0.08, 0.05.", "The electrons with a U may settle in several states, and this is the lowest that a search found in this cell.", "The band gap runs from the top of the valence bands at the zone-boundary point k = (0.5, 0.5, −0.5) in the majority spin to the bottom of the conduction bands at the zone-boundary point k = (0.5, 0.5, −0.5) in the other. The least direct gap within one spin lies at a point near k = (0.42, 0.41, −0.19). Here k is in the reciprocal axes of the conventional cell."]}, "run_times": {"relaxation_and_ground_state": ["r²SCAN+U single point, 11 runs (15 atoms, spin-polarised): from 9 s (72 k-points, light settings) to 23 s (4×4×4 k-mesh, light settings) on 4 vCPUs (Intel Xeon), summing to 2.9 min.", "r²SCAN+U single point, 15 runs (spin-polarised): from 6 s (30 atoms, 32 k-points, light settings) to 31 s (30 atoms, 147 k-points) on 16 vCPUs, summing to 3.3 min.", "r²SCAN+U search for the lowest filling of the orbitals, 2 runs (15 atoms, spin-polarised, light settings): 28 s (3×3×3 k-mesh) and 50 s (16 k-points) on 4 vCPUs (Intel Xeon).", "r²SCAN+U relaxation, 3 runs (spin-polarised, 6 steps): from 13 s (15 atoms, 4×4×4 k-mesh) to 23 s (30 atoms, 32 k-points) on 16 vCPUs (Intel Xeon), summing to 50 s.", "r²SCAN+U single point with band energies, 3 runs (15 atoms, 294 k-points, spin-polarised): from 19 s (bands at 30 k-points) to 61 s (bands at 62 k-points) on 16 vCPUs (Intel Xeon), summing to 2.0 min.", "Together these used 1.9 vCPU-hours."]}}